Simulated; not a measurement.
{"film": "amorphous In–Ga–Zn oxide (In:Ga:Zn = 4:1:1)", "defect": "an oxygen vacancy", "method": "Plane-wave PAW DFT in VASP 6.6.1, with the potentials In_d, Ga_d_GW, Zn, O and H, at 450 eV, in a periodic amorphous cell of about 72 metal atoms, made self-consistent at the one k-point (¼, ¼, ¼). Each run begins with a rough one in PBEsol, which in a charged cell gives a BRMIX warning, as it starts from neutral atoms. Every run is a single point at a structure that r²SCAN relaxed in our DFT code, in a cell that a learned potential had quenched. A defect's structure is a minimum from a search about one site. It needn't be the lowest there, nor its charge the stable one. The cell has one defect for about 100 O, and a uniform background cancels any charge. Its O are matched to the perfect film's by the least movement, which also names any vacant site, and a distance from the defect is from the nearest of that site and its H. r²SCAN and LAK are meta-GGAs, and HSE06 is a screened hybrid. A quadrupole coupling, as NMR sees it, is C_Q = eQV_zz/h, where V_zz is the largest principal value in size of the electric field gradient at the nucleus, with the atoms at rest and no spin. η is that tensor's asymmetry, from 0 to 1, and near 1 the sign of C_Q means little. Q is 2.85783 for ²H, −25.58 for ¹⁷O, 772 for ¹¹⁵In, 107 for ⁷¹Ga and 122 for ⁶⁷Zn, in mb (Pyykkö, Mol. Phys. 116, 1328, 2018), the last good to 8%. The cores are frozen, so their polarisation is left out. The atoms described are any H, any hydroxyl's O, the nearest metal to any H on metal and, where electrons are trapped, the nearby metal or pair of metals whose spheres gain most s electrons in r²SCAN. Beside an H, those must also match the metals that hold the electrons in our DFT code. If that leaves no O or no metal, the most changed one is added, which is that within 4 Å whose 1s level the defect moves most, up or down. In, Ga and Zn count as bonded to O within 2.65, 2.35 and 2.5 Å, and to H within 2.45, 2.2 and 2.25, and H to O within 1.3.", "film's_making": "The film is modelled by 7 cubic, periodic and stoichiometric cells of 174 atoms, with no surface and no hydrogen of their own. A learned potential cooled each from a melt, at 10 K/ps from 1,900 to 700 K, at no pressure. 1 more of this film's cells was dropped for beginning to crystallise. r²SCAN relaxed the cells to zero pressure, though a cube keeps a shear stress of about 1 GPa, and aged them: it put a vacancy (neutral, and +2) or a proton at each O, or a hydride beside each metal atom, relaxed, undid that and relaxed again, and kept any form that was over 0.04 eV lower with no O–O or metal–metal bond. A wider search can still find lower ones. A sputtered or ALD film isn't made so, and its structure may differ.", "known_errors": "Against PySCF's r²SCAN with all electrons in 11 small molecules, the gradients at In, Ga and Zn were on average 10 to 12% too small with the usual potentials, and 2 to 4% with semicore ones, which free the next s and p shells. With either they were about 4% too small at O, and 3% too large at H. In four cells of amorphous InGaZnO₄, semicore potentials raised In's by 10%, Ga's by 9% and Zn's by 4%. No value here is corrected for that. In five defects' cells with the usual potentials, a cutoff of 600 eV or four k-points moved an element's in r²SCAN by under 1% on average. No larger cell was tried, and no second code has repeated a film.", "lab_check": "Against seven measured couplings of Zn, Ga and O in crystalline oxides and hydroxides, r²SCAN's median miss was 20%, which misses our bar of 15%, LAK's 20% and HSE06's 18%. r²SCAN's were 20 to 26% too small at three Ga, 43% at the one Zn, and up to 17% too large at three O. With semicore potentials, which we tried afterwards, its median miss was 18%. We found none at In or H, or in a film.", "series": "Quadrupole couplings: oxygen vacancies in amorphous In–Ga–Zn oxide (In:Ga:Zn = 4:1:1)", "cell": {"name": "cell 4, site 160", "atoms_with_no_defect": "In48 Ga12 Zn12 O102", "side_Å": 13.05, "film's_density_g/cm³": 6.37}, "charge": "+2", "metals_about_the_vacant_site_in_the_perfect_film": "In3Ga", "atoms_within_4_Å_of_the_defect_or_described_below,_by_their_numbers_in_this_cell,_xyz_in_Å": "the vacant site: 0.00 0.00 0.00; In 41: -1.46 1.64 -0.36; In 6: -0.14 -1.07 -2.11; O 152: -1.89 0.45 1.46; O 161: -0.78 0.88 -2.30; O 114: 2.58 0.16 -0.05; Ga 57: -0.74 -0.67 2.40; O 101: 0.30 2.64 0.48; In 26: 1.92 1.51 1.40; O 90: -0.57 -2.32 1.64; O 135: 0.68 0.49 2.86; O 140: -0.56 -2.90 -1.27; O 109: -3.12 0.33 -1.08; O 150: 1.83 -1.22 -2.57; O 123: 1.96 -3.00 0.07; In 34: 3.17 -1.75 -1.00", "nuclei": [{"nucleus": "¹⁷O of atom 161", "is": "the most changed O within 4 Å", "neighbours_(and_how_many_O_each_metal_has)": "In at 2.06 Å (4 O), Ga at 2.14 Å (5 O), In at 2.19 Å (5 O), Zn at 2.28 Å (5 O)", "from_the_defect_Å": 2.59, "in_the_perfect_film": "Ga at 1.97 Å (5 O), Zn at 2.12 Å (5 O), In at 2.19 Å (5 O), In at 2.23 Å (6 O)", "moved_from_there_Å": 0.23, "in_the_perfect_film_in_r²SCAN": {"C_Q_MHz": -2.29, "η": 0.56}, "C_Q_MHz": {"r²SCAN": 3.88, "LAK": 3.66, "HSE06": 4.1}, "η": {"r²SCAN": 0.95, "LAK": 0.97, "HSE06": 0.92}}, {"nucleus": "¹¹⁵In of atom 6", "is": "the most changed metal within 4 Å", "neighbours": "O at 2.03, 2.06, 2.06 and 2.11 Å; nearest metal Zn at 3.15 Å", "from_the_defect_Å": 2.37, "in_the_perfect_film": "O at 2.05, 2.08, 2.15, 2.17 and 2.19 Å; nearest metal In at 3.20 Å", "moved_from_there_Å": 0.32, "in_the_perfect_film_in_r²SCAN": {"C_Q_MHz": -190, "η": 0.46}, "C_Q_MHz": {"r²SCAN": -204, "LAK": 201, "HSE06": -222}, "η": {"r²SCAN": 1.0, "LAK": 1.0, "HSE06": 0.99}}], "other_atoms_within_4_Å": {"columns": "the atom (and its neighbours), its distance from the defect in Å, C_Q in MHz in the perfect film in r²SCAN, the same here in r²SCAN, LAK and HSE06, and η here in r²SCAN", "rows": ["In 41 (5 O, was 6 O) 2.22 -171 132 130 141 0.96", "O 152 (In2Ga) 2.43 3.27 5.82 5.53 6.04 0.31", "O 114 (In3) 2.59 5.43 4.90 -4.43 5.29 1.00", "Ga 57 (4 O) 2.60 -18.9 25.9 25.9 26.6 0.46", "O 101 (In3Ga) 2.70 2.35 3.76 3.55 3.93 0.67", "In 26 (5 O, was 6 O) 2.82 236 197 194 207 0.40", "O 90 (In2Ga) 2.90 4.95 4.06 3.86 4.14 0.49", "O 135 (In3Ga) 2.98 2.29 2.26 2.14 2.35 0.25", "O 140 (InGaZn) 3.22 6.25 6.79 6.41 6.97 0.78", "O 109 (In2Zn2) 3.32 2.04 1.63 1.56 1.72 0.40", "O 150 (In4) 3.38 -2.06 -2.51 -2.36 -2.62 0.65", "O 123 (In2Ga) 3.58 4.88 4.95 4.62 5.21 0.46", "In 34 (6 O) 3.75 208 267 264 278 0.26"]}, "run_times": ["r²SCAN ground state, with core levels and field gradients, in VASP, 2 runs (173 to 174 atoms): 746 to 749 s each on 16 vCPUs (AMD EPYC).", "LAK ground state, with core levels and field gradients, in VASP (173 atoms): 1,208 s on 16 vCPUs (AMD EPYC).", "HSE06 ground state, with core levels and field gradients, in VASP (173 atoms): 2,580 s on 16 vCPUs (Intel Xeon)."]}